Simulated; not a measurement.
{"formula": "BaLaAu2", "space_group": "Pmn2_1", "property": "relaxed structure and formation energy", "method": {"name": "r²SCAN", "program": "our DFT code", "known_error": "On alloys and other crystals with few anions or none in our tests, it missed measured formation enthalpies by 0.05 eV per atom and volumes by 1.5% on average. Its competing phases and elements may have used any of our builds. Put on one zero, their energies agreed within 0.13 meV per atom in nine of ten, but about one magnetic run in fifty ended in another state."}, "notes": ["A learned potential took the relaxation's first steps, and DFT finished it. No distortion of lower symmetry was looked for, except any that an order of spins or orbitals brings, so the crystal may be unstable against one.", "The values with spin–orbit coupling rest on a further run, with no atom moved. All the others leave it out. In our tests on six compounds, our DFT code and VASP differed by 0.01 eV per atom on average in the coupling's effect on the formation energy.", "The hull is built from a list of measured and predicted phases of these elements, in the same method. Most of those were relaxed by a learned potential and then loosely by DFT, which in a few left the potential's cell as it was.", "In our tests the cohesive energies of 22 transition metals missed by 0.4 eV per atom on average, and a compound carries its elements' errors in proportion.", "The states at the Fermi level are averaged over about 0.1 eV.", "A label such as Au1 counts that element's sites, in the structure's order.", "The formation energy is relative to bcc Ba, double hcp La and fcc Au."], "values": {"formation_energy_eV_per_atom": -0.822, "energy_above_hull_meV_per_atom": 22, "cohesive_energy_eV_per_atom": 4.03, "band_gap_eV": 0.0, "states_at_fermi_level_per_eV_per_atom": 0.84, "unenhanced_sommerfeld_coefficient_mJ_per_K2_per_mol_of_atoms": 1.98, "density_g_per_cm3": 9.17, "volume_Å3_per_atom": 30.34, "magnetic_order": "none", "formation_energy_with_spin_orbit_eV_per_atom": -0.834, "band_gap_with_spin_orbit_eV": 0.0, "states_at_fermi_level_with_spin_orbit_per_eV_per_atom": 0.81, "dimensions_of_bonding": 3, "is_polar": true, "nearest_neighbours_Å": {"La–Au": 3.11, "Ba–Au": 3.35}, "neighbours": {"Ba": "7 Au at 3.35 to 3.56 Å and 4 Ba at 4.05 Å", "La": "7 Au at 3.11 to 3.21 Å and 4 La at 4.04 Å", "Au1": "3 La (1 at 3.11 and 2 at 3.20 Å), 2 Au at 3.19 Å and 4 Ba (1 at 3.35, 1 at 3.38 and 2 at 3.50 Å)", "Au2": "4 La (3 at 3.15 and 1 at 3.21 Å), 2 Au at 3.19 Å and 3 Ba (2 at 3.46 and 1 at 3.56 Å)"}, "lowest_mixture_of_other_formulas": [{"formula": "BaAu", "space_group": "Pnma", "share_of_atoms": 0.5, "formation_energy_eV_per_atom": -0.789, "structure_is_from": "the Materials Project"}, {"formula": "LaAu", "space_group": "Cmcm", "share_of_atoms": 0.5, "formation_energy_eV_per_atom": -0.9, "structure_is_from": "the Materials Project"}], "energy_above_that_mixture_meV_per_atom": 22}, "structure": {"cell": {"a": 5.017, "b": 7.997, "c": 6.051}, "sites": [["Ba", "2a", 0, 0.0608, 0], ["La", "2a", 0, 0.5579, 0.1994], ["Au", "2a", 0, 0.2441, 0.5027], ["Au", "2a", 0, 0.6801, 0.6939]], "relaxed_in": "r²SCAN", "before_relaxation": {"source": "a calculated one from the Open Quantum Materials Database", "space_group": "Pmn2_1", "cell": {"a": 5.01, "b": 7.888, "c": 6.098}, "sites": [["Ba", "2a", 0, 0.0624, 0], ["La", "2a", 0, 0.5604, 0.2031], ["Au", "2a", 0, 0.2445, 0.5033], ["Au", "2a", 0, 0.6783, 0.6969]]}}, "notes_on_the_results": {"notes": ["Learned potentials relaxed some other structures of this formula and put them higher, and DFT didn't calculate them. The nearest is in space group Fm-3m, and is estimated to lie about 95 meV per atom higher.", "The relaxed crystal is itself among the listed phases, one from OQMD.", "No lower state came from starting with parallel or opposed spins."]}, "run_times": {"relaxation_and_ground_state": ["The learned potential PET-MAD, first guess at the structure, which DFT may not use (8 atoms): 15 s on 4 vCPUs (AMD EPYC).", "Our DFT code, r²SCAN single point, 9 runs (8 atoms): from 13 s (120 k-points, light settings) to 49 s (400 k-points) on 4 vCPUs (AMD EPYC), summing to 3.6 min.", "Our DFT code, r²SCAN single point, 4 runs (16 atoms, 72 k-points, spin-polarised, light settings): 24 to 27 s each on 16 vCPUs (AMD EPYC), summing to 1.7 min.", "Our DFT code, r²SCAN relaxation (8 atoms, 160 k-points, 6 steps): 17 s on 16 vCPUs (AMD EPYC).", "Our DFT code, r²SCAN single point with band energies (8 atoms, 180 k-points, bands at 176 k-points): 19 s on 16 vCPUs (AMD EPYC).", "Our DFT code, r²SCAN single point with density of states (8 atoms, 90 k-points, 720-point k-mesh for the density of states): 15 s on 16 vCPUs (AMD EPYC).", "Our DFT code, r²SCAN+SOC single point with density of states (8 atoms, 90 k-points, 720-point k-mesh for the density of states): 46 s on 16 vCPUs (AMD EPYC).", "Together these used 68 vCPU-minutes."]}}